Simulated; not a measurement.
{"property": "adsorption energy", "adsorbate": "pyridine", "adsorbate_name": "pyridine", "adsorbate_formula": "C5H5N", "surface": "bare monoclinic ZrO₂(001)", "series": ["Adsorption of pyridine on monoclinic ZrO₂(001), changing how the surface is ended"], "definition": "The energy of the slab with one adsorbate, less those of the relaxed clean slab and the free adsorbate, so that a negative one means binding. It has no zero-point, thermal or spin–orbit term.", "method": "Plane-wave PAW DFT, with a dipole correction and Gaussian smearing of 0.01 eV, extrapolated to none. r²SCAN+rVV10 relaxed the slabs at a cutoff of 570 eV with the Γ point. rev-vdW-DF2, RPBE-D3, HSE06-D3 and ωB97M-V are self-consistent single points on those structures, at 510 eV (570 for ωB97M-V). D3 is the dftd3 library's, with zero damping for RPBE and Becke–Johnson damping for HSE06. The free adsorbate is in a box, at Γ, relaxed from a conformer that the learned potential OrbMol chose. The DFT code's cutoffs are the middle of a smooth edge, and its single points have its search for lower electronic states. The slab's runs have no spin, and that with the adsorbate was tested for a magnetic state.", "slab": "The slab was cut from the bulk crystal, with 4 trilayers, of which the lowest is held. Its back is bare and relaxed. Its cell has 64 O and 32 Zr, and one adsorbate on one side, which is 0.93 per nm².", "search": "The learned potential PET-MAD with D3 and another learned potential proposed poses from 240 starts and 64 further moves. DFT took a few steps in 10 trials, and went on to relax 2. The search was for the whole molecule, and didn't look for its reactions, whose products may lie much lower. Starts were put in contact, so a barrier may lie between the gas and a structure here.", "known_errors": "Against 25 measured energies of small molecules on bare MgO, TiO₂ and ZnO, r²SCAN+rVV10 passed our check. It missed them by 0.12 eV on average (20% of their mean), always binding too strongly, and changes between like cases by 0.08 eV (23%). The other methods' errors in the energies were 9% in rev-vdW-DF2, 17% in RPBE-D3, 24% in HSE06-D3 and 19% in ωB97M-V. In 76 adsorptions of molecules on silicon and, less often, its oxide and nitride, mostly weak ones, the mean differences from our values corrected to CCSD(T) were 8% (0.05 eV) for r²SCAN+rVV10, 10% for rev-vdW-DF2, 12% for ωB97M-V, 15% for RPBE-D3 and 17% for HSE06-D3. In 70 random cases, two searches that were at least as thorough as this one differed by over 0.05 eV in five (by up to 1.2 eV, or about 50%), and in a sixth only one of them found a minimum with the molecule whole. So a lower structure is missed in a few per cent or more. In 25 cases, 1.3 to 2 times the area moved the energy by 0.02 eV on average (1%), and 0.19 at most. In 27 cases on nine crystalline faces, a slab half as thick again moved it by 0.01 eV on average (1%) and 0.08 at most, but on rutile TiO₂(110) the thickness moved it by up to 0.3 eV (12%).", "notes": ["The energies here count from a higher, metastable form."], "adsorption_energy_eV": {"r²SCAN+rVV10": -2.0, "rev-vdW-DF2": -1.77, "RPBE-D3": -1.57, "HSE06-D3": -2.21, "ωB97M-V": -2.12}, "agreement": "The 5 functionals agree on the sign. They span 0.64 eV, or 32% of r²SCAN+rVV10's value.", "in_r²SCAN+rVV10": {"geometry": {"about": "A bond here is a distance within 0.4 Å of the sum of two covalent radii, or 0.3 Å with H.", "binding": "Its N is bonded to 1 Zr of the surface. Within the slab 1 Zr–O bond opened and 1 Zr–O bond formed.", "bonds_to_the_surface": {"adsorbate N (which had bonds to 2 C) to surface Zr (which had bonds to 5 O)": {"ang": [2.33], "bond_index_ICOBI": [0.39]}}, "height_of_its_lowest_N_over_the_outermost_O_ang": 1.15, "its_most_changed_bonds_free_and_adsorbed_ang": {"C–N": [[1.334, 1.345], [1.334, 1.342]]}, "angles_free_and_adsorbed_deg": {"at its bonded N": [[117.1], [118.7]]}, "largest_move_in_the_slab_but_for_H_ang": {"O": 1.95}, "shortest_distance_to_its_periodic_images_ang": 5.85}, "parts_of_the_energy_eV": {"straining_the_slab": 0.3, "straining_the_adsorbate": 0.03, "between_its_periodic_images_without_the_slab": 0.0, "joining_the_two_in_those_shapes": -2.33}, "rVV10's_term_within_the_whole_eV": -0.38, "bader_charges_e": {"net_on_the_adsorbate's_atoms": 0.08, "at_its_closest_bonds_before_and_after": {"adsorbate N (which had bonds to 2 C)": [-1.24, -1.4], "surface Zr (which had bonds to 5 O)": [2.61, 2.58]}}, "dipole_of_the_free_adsorbate_debye": 2.27, "shift_of_the_vacuum_level_on_adsorption_eV": -1.05, "other_relaxed_structures": [{"binding": "Its N is bonded to 1 Zr of the surface; 1 of its C is bonded to 1 O of the surface; 1 of its C is bonded to 1 Zr of the surface. Within the slab 1 Zr–O bond opened and 1 Zr–O bond formed.", "closest_bonds": ["adsorbate N (which had bonds to 2 C) to surface Zr (which had bonds to 5 O), 2.17 Å", "adsorbate C (which had bonds to 2 C and 1 H) to surface O (which had bonds to 2 Zr), 1.48 Å"], "energy_from_the_same_zero_eV": -1.19}], "structure": {"about": "In Å, from the slab's nearest atom, with z along the outward normal.", "cell_ang": [[10.255, 0.0, 0.0], [0.0, 10.464, 0.0], [0.0, 0.0, 31.0]], "adsorbate": ["C 3.62 2.52 3.12", "C 3.55 3.86 2.78", "C 2.71 4.25 1.75", "N 1.96 3.37 1.07", "C 2.02 2.07 1.40", "C 2.83 1.61 2.43", "H 4.28 2.19 3.90", "H 4.15 4.61 3.28", "H 2.62 5.29 1.47", "H 1.39 1.39 0.84", "H 2.85 0.55 2.66"], "nearest_atoms_of_the_slab": ["O 0.00 0.00 0.00", "Zr 0.95 4.22 -0.85", "O 2.58 0.17 -1.50", "O 5.12 5.47 0.01", "O 0.46 2.51 -1.84", "O 2.42 5.28 -1.58", "O 4.72 2.65 -0.03", "O -0.19 5.44 0.08", "O 2.69 7.93 -0.22", "Zr 1.27 -1.22 -0.93", "Zr 3.92 6.60 -1.09", "Zr -1.16 1.34 -1.12", "Zr 4.42 1.12 -1.20", "O 5.32 -0.31 -0.06"]}}, "orbital_levels_from_the_vacuum_eV": {"about": "A thin slab's edges differ from a thick crystal's, and may be those of either face. An empty level within 1.2 eV of the vacuum is left out.", "r²SCAN+rVV10": {"clean_slab_over_the_whole_zone": {"highest_filled": -7.34, "lowest_empty": -3.36}, "free_adsorbate": {"highest_filled": -6.22, "lowest_empty": -1.66}, "with_the_adsorbate_on_the_mesh": {"highest_filled": -6.29, "lowest_empty": -2.67, "shares_of_those_on_the_adsorbate": [0.0, 0.83]}}, "HSE06": {"clean_slab_over_the_whole_zone": {"highest_filled": -8.05, "lowest_empty": -2.99}, "free_adsorbate": {"highest_filled": -7.09, "lowest_empty": -1.31}, "with_the_adsorbate_on_the_mesh": {"highest_filled": -7.01, "lowest_empty": -2.28, "shares_of_those_on_the_adsorbate": [0.02, 0.83]}}}, "runs_below": "They are those on the slab with its adsorbate, and any that ran out of memory. The references' had like inputs, and are left out with their warnings. The first steps were stopped after six on purpose, which the DFT code can call a failure.", "run_times": ["relaxations with a learned potential, and not DFT (107 atoms): 22 s on one shared H100.", "search for poses with the learned potential PET-MAD-S 1.6.0 and D3 (107 atoms): 1,886 s on 16 vCPUs (AMD EPYC).", "r²SCAN+rVV10 first steps from several poses in the DFT code, 3 runs (107 atoms): 206 to 265 s each on 8 vCPUs (AMD EPYC, Intel Xeon).", "r²SCAN+rVV10 relaxation, 2 runs (107 atoms): 85 to 146 s each on 8 vCPUs (Intel Xeon).", "r²SCAN+rVV10 single point, 2 runs (107 atoms): 290 to 804 s each on 8 vCPUs (AMD EPYC, Intel Xeon).", "rev-vdW-DF2 and RPBE single points (107 atoms): 30 s on 8 vCPUs (AMD EPYC).", "HSE06 single point (107 atoms): 805 s on 8 vCPUs (Intel Xeon).", "ωB97M-V single point (107 atoms): 1,442 s on 8 vCPUs (AMD EPYC)."]}